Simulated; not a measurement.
{"formula": "AgBiP2Se6", "space_group": "R-3", "property": "a calculation that gave no result", "of": "the paramagnet's gap, local moments and mass enhancement, from its d electrons' repulsion", "method": {"name": "DFT+DMFT, starting from the crystal as relaxed in r²SCAN+rVV10", "program": "Quantum ESPRESSO 7.5", "settings": {"double_counting": "fixed", "kelvin": 600, "anion_u": true}, "in_general": "Dynamical mean-field theory solves open d shells' density–density repulsion by quantum Monte Carlo, without magnetic order, spin–orbit coupling or correlations between atoms. It starts from DFT, with a fixed U lowering anions' p levels. U is from linear response (±0.5 eV), and J 70% of the atom's. Gaps are mostly within 1 eV of measurement (Fe₂O₃'s is nearly doubled), γ within about threefold. Some Mott insulators stay metallic. Its bands are r²SCAN's, or PBEsol's if that loop fails, lets a d count run away or loses a high spin. In our tests its gaps on r²SCAN's and PBEsol's bands differed by up to about 0.8 eV, either way. On r²SCAN's its γ was lower in 9 of 10 metals, typically by 15%, and so further below measurement in 8. On r²SCAN's bands over a third of the high-spin oxides of Mn, Fe and Co didn't settle, and so got no values. On PBEsol's, the fluoride MnF₂'s gap is 2 to 4 eV too narrow. Quantum ESPRESSO gives the bands and U. TRIQS gives the orbitals and lattice sums, and w2dynamics the Monte Carlo, which TRIQS repeats. Our own scripts run the loop, fit the self-energy, and derive gaps, masses and γ."}, "notes": ["Its times may leave out other runs that it had begun."], "structure": {"cell": {"a": 6.665, "c": 40.044}, "sites": [["Ag", "6c", 0, 0, 0.0932], ["Bi", "6c", 0, 0, 0.4125], ["P", "6c", 0, 0, 0.2223], ["P", "6c", 0, 0, 0.2789], ["Se", "18f", 0.0009, 0.3746, 0.6274], ["Se", "18f", 0.0113, 0.6475, 0.8716]], "relaxed_in": "r²SCAN+rVV10", "starting_structure": "a measured one from the Crystallography Open Database"}, "notes_on_the_results": {"notes": ["In PBEsol without spin, the d shell of Ag has under 0.25 states in the nearest 1.5 eV of the filled bands or of the empty ones. That is this method's cut-off, so it finds no open shell to correlate."]}, "run_times": {"this_calculation": ["Quantum ESPRESSO, PBEsol ground state with its orbital projections (20 atoms): 49 s on 16 vCPUs (AMD EPYC)."]}}